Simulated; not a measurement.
{"formula": "C19H17NS2", "space_group": "P-1", "property": "effective masses", "method": {"name": "r²SCAN+rVV10 without spin–orbit coupling or phonons, as the bare bands' conductivity masses, averaged over each edge's carriers at 300 K", "program": "The DFT code and BoltzTraP2 26.3.1"}, "notes": ["A carrier's mass is the harmonic mean over directions.", "The distance to the next band is the least at one k-point, among the states within 0.1 eV of the edge.", "Coordinates of k are in the reciprocal axes of the conventional cell.", "The remaining notes are on the crystal's structure and ground state.", "In a crystal of molecules, the gap in r²SCAN+rVV10 was typically 35 to 45% narrower than by G₀W₀ in our tests."], "values": {"electron_mass_mₑ": 3.3, "electron_masses_by_direction_mₑ": {"at 4° from [110]": 1.3, "at 7° from the normal to the ab plane": 8.4, "at 13° from [1−10]": 37}, "electron_density_of_states_mass_mₑ": 5.5, "effective_density_of_conduction_states_at_300_K_per_cm3": 3.2e+20, "conduction_bottom_at": "zone-boundary point k = (0, 0.5, 0)", "distance_to_the_next_conduction_band_eV": 0.07, "hole_mass_mₑ": 8.4, "hole_masses_by_direction_mₑ": {"at 17° from the normal to the ac plane": 3.5, "along [10−1]": 25, "at 20° from [101]": 30}, "hole_density_of_states_mass_mₑ": 9.0, "effective_density_of_valence_states_at_300_K_per_cm3": 6.8e+20, "valence_top_at": "near k = (−0.36, 0.19, 0.14)", "distance_to_the_next_valence_band_eV": 0.01}, "structure": {"cell": {"a": 8.71, "b": 10.179, "c": 10.097, "alpha": 100.75, "beta": 113.92, "gamma": 98.44}, "sites": [["C", "2i", -0.0104, 0.3788, 0.0937], ["C", "2i", -0.012, 0.4694, 0.2143], ["C", "2i", 0.0394, 0.1076, 0.3327], ["C", "2i", 0.1606, 0.0154, 0.3386], ["C", "2i", 0.1444, 0.3515, 0.1012], ["C", "2i", 0.1417, 0.5323, 0.3453], ["C", "2i", 0.2383, 1.0051, 0.2415], ["C", "2i", 0.2353, 0.1638, 0.7606], ["C", "2i", 0.2966, 0.8621, 0.4532], ["C", "2i", 0.2984, 0.4165, 0.2306], ["C", "2i", 0.2972, 0.5059, 0.3521], ["C", "2i", 0.273, 0.0907, 0.8694], ["C", "2i", 0.3495, 0.9188, 0.2537], ["C", "2i", 0.318, 0.7834, 0.5679], ["C", "2i", 0.38, 0.846, 0.3617], ["C", "2i", 0.3486, 0.2884, 0.7883], ["C", "2i", 0.423, 0.1459, 0.0063], ["C", "2i", 0.4649, 0.7302, 0.9678], ["C", "2i", 0.5003, 0.6586, 0.0773], ["H", "2i", 0.0049, 0.8964, 0.581], ["H", "2i", 0.1026, 0.2148, 0.3503], ["H", "2i", 0.1316, 0.5063, 0.7925], ["H", "2i", 0.1304, 0.6691, 0.0078], ["H", "2i", 0.1456, 0.2819, 0.0063], ["H", "2i", 0.1193, 0.1245, 0.6551], ["H", "2i", 0.2086, 0.0624, 0.1576], ["H", "2i", 0.3165, 0.8466, 0.6673], ["H", "2i", 0.3172, 0.3439, 0.7024], ["H", "2i", 0.3482, 0.6911, 0.862], ["H", "2i", 0.4125, 0.9069, 0.1805], ["H", "2i", 0.4173, 0.5562, 0.4523], ["H", "2i", 0.4116, 0.5627, 0.058], ["H", "2i", 0.4203, 0.3976, 0.2365], ["H", "2i", 0.4677, 0.779, 0.3748], ["H", "2i", 0.4382, 0.7496, 0.6025], ["H", "2i", 0.4531, 0.0901, 0.0915], ["N", "2i", 0.1886, 0.945, 0.4415], ["S", "2i", 0.1314, 0.6369, 0.5009], ["S", "2i", 0.1472, 0.9293, 0.8486]], "relaxed_in": "r²SCAN+rVV10", "starting_structure": "a measured one from the Crystallography Open Database"}, "ground_state": {"method": "r²SCAN+rVV10", "program": "dft", "energy_above_hull_meV_per_atom": 171, "magnetic_order": "none"}, "notes_on_the_results": {"notes": ["The remaining notes are on the crystal's structure and ground state.", "Its volume ends 5% smaller than in the measured structure from which it began. The calculation leaves out thermal and zero-point expansion."], "on_the_method": {"known_error": "We have no test on crystals of molecules or on bands as narrow as its electrons' and holes', whose masses depend strongly on the functional, and whose real carriers often hop as small polarons."}}, "run_times": {"this_property": ["r²SCAN+rVV10 single point with band energies, 6 runs (78 atoms, 18 k-points): from 19 s (bands at 1 k-point) to 2.5 min (bands at 320 k-points) on 16 vCPUs (Intel Xeon), summing to 9.1 min.", "BoltzTraP2, band interpolation and Boltzmann transport (78 atoms, 9 bands, 558 irreducible k-points): 5 s on 4 vCPUs (AMD EPYC).", "Together these used 2.4 vCPU-hours."]}}